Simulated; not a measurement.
{"formula": "Ru2Be3", "space_group": "P4/mbm", "property": "Bader charges", "method": {"name": "r²SCAN, with Bader's analysis of the density", "program": "our DFT code", "known_error": "In our tests on over 100 crystals, our DFT code's and VASP's mean charges of an element differed by 0.01 e in the median, and by about 0.3 e at most, in perchlorates, where our DFT code's match a calculation with all the electrons."}, "notes": ["Sites are numbered by element in the order of the structure's list, and are given only where an element's atoms differ by 0.05 e or more.", "A Bader charge is not an oxidation state: in a salt it's usually smaller, and in an alloy it also counts how the atoms share the space.", "Our own script averages the atoms' charges, and gives any maximum of the density on a bond between two like atoms of a non-metal or metalloid to those atoms.", "Electrons between the atoms, as in an electride, count as an atom's unless the density has a maximum there."], "values": {"mean_charges_e": {"Ru": -2.27, "Be": 1.52}, "charges_of_unlike_sites_e": {"Be1": 1.55, "Be2": 1.5}, "mean_basin_volumes_Å3": {"Ru": 21.7, "Be": 2.1}}, "structure": {"cell": {"a": 5.67, "c": 3.089}, "sites": [["Ru", "4g", 0.1761, 0.6761, 0], ["Be", "2b", 0, 0, 0.5], ["Be", "4h", 0.3743, 0.8743, 0.5]], "relaxed_in": "r²SCAN", "starting_structure": "a calculated one from the Alexandria database"}, "ground_state": {"method": "r²SCAN", "program": "our DFT code", "energy_above_hull_meV_per_atom": 0, "magnetic_order": "none"}, "run_times": {"this_property": ["Our DFT code, r²SCAN single point with Bader charges (10 atoms, 792 k-points): 41 s on 4 vCPUs (Intel Xeon)."]}}